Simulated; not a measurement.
{"formula": "SrAgScS3", "space_group": "P2_1/m", "property": "band gap under pressure", "method": {"name": "r²SCAN, from cells of slightly less and more volume with the shape and atoms relaxed, at 0 K", "program": "dft", "known_error": "In our tests of r²SCAN on nine mostly stiff crystals without moments, the gap's dE/d ln V was on average 1.0 eV from the measured one and its dE/dP 7 meV per GPa, though a soft crystal's error per GPa can be many times that."}, "notes": ["The remaining notes are on the crystal's structure and ground state.", "r²SCAN puts Cu's and Ag's filled d levels too high, so such a compound's gap is typically 0.6 to 1.1 eV too narrow, and can close."], "caution": "Some of these results are doubtful; see the notes after them.", "values": {"gap_slope_with_pressure_meV_per_GPa": -24.1, "gap_slope_with_log_volume_eV": 1.35, "least_direct_gap_slope_with_log_volume_eV": 0.83, "hydrostatic_bulk_modulus_GPa": 56.1}, "structure": {"cell": {"a": 7.842, "b": 3.927, "c": 8.855, "beta": 106.18}, "sites": [["Ag", "2e", 0.1014, 0.25, 0.091], ["Sr", "2e", 0.2164, 0.25, 0.7491], ["Sc", "2e", 0.6764, 0.25, 0.6573], ["S", "2e", 0.1045, 0.25, 0.3717], ["S", "2e", 0.5519, 0.25, 0.3556], ["S", "2e", 0.7226, 0.25, 0.9664]], "relaxed_in": "r²SCAN", "starting_structure": "a calculated one from the Alexandria database"}, "ground_state": {"method": "r²SCAN", "program": "dft", "energy_above_hull_meV_per_atom": 45, "band_gap_eV": 0.99, "magnetic_order": "none"}, "notes_on_the_results": {"notes": ["With 2% less and more volume (steps of 0.02 in ln V), and the shape and atoms relaxed, the pressure changes by +1.16 and −1.08 GPa, which is a bulk modulus of 56.1 GPa. Each 1% of volume changes a by 0.63%, b by 0.23% and c by 0.12%, and the angles too.", "The r²SCAN gap changes by −27 meV when squeezed and by +27 meV when stretched, so dE/d ln V is 1.35 eV and dE/dP is −24.1 meV per GPa.", "The least direct gap changes by −17 meV when squeezed and by +16 meV when stretched, so its dE/d ln V is 0.83 eV and its dE/dP is −14.8 meV per GPa.", "A slope of under 1 eV in the volume is within the method's error, so even its sign is unsure."]}, "run_times": {"this_property": ["r²SCAN relaxation in a fixed cell, 9 runs (12 atoms, 150 k-points): from 8 s (1 step) to 19 s (5 steps) on 16 vCPUs (AMD EPYC), summing to 2.0 min.", "r²SCAN single point with band energies, 2 runs (12 atoms, bands at 62 k-points): 8 s (96 k-points) and 10 s (36 k-points) on 16 vCPUs (AMD EPYC).", "r²SCAN single point with band energies (12 atoms, 36 k-points, bands at 62 k-points): 17 s on 4 vCPUs (AMD EPYC).", "Together these used 38 vCPU-minutes."]}}